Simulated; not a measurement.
{"formula": "CuCrO2", "space_group": "R-3m", "property": "a first look at the mean thermal expansion and, from orthorhombic up, each axis's", "method": {"name": "quasi-harmonic phonons in a learned potential, starting from the crystal as relaxed in r²SCAN+U (U = 1 eV on Cr)", "program": "the learned potential PET-OMat", "settings": {"potential": "PET-OMat"}, "run_in": "PET-OMat", "by_quantity": ["bulk modulus: PET-OMat, Reuss's bound at 300 K, on a structure that the potential relaxed and DFT didn't", "Grüneisen parameter: PET-OMat, quasi-harmonic to first order, on a structure that the potential relaxed and DFT didn't, at 300 K", "heat capacity: PET-OMat, quasi-harmonic to first order, at constant pressure, on a structure that the potential relaxed and DFT didn't, at 300 K", "linear thermal expansion: PET-OMat, quasi-harmonic to first order, on a structure that the potential relaxed and DFT didn't, at 300 K; a mean over directions", "mean linear thermal expansion: PET-OMat, quasi-harmonic to first order, on a structure that the potential relaxed and DFT didn't; a mean over directions"], "in_general": "The potential, not DFT, relaxes the crystal, whose phonons are calculated with it pulled and pushed. Grüneisen's relation gives the expansion, at the volume of 0 K. A potential's phonons can change erratically with strain. Which axis expands most is often wrong. The potential gives the forces and stresses. Our own scripts relax the crystal and take its compliance and force constants by finite differences, phonopy interpolates those, and the scripts sum over the modes.", "caveats": ["This first-order formula was chosen here over the full quasi-harmonic one because it matched measured expansions better, and this crystal may have been among those compared."]}, "caution": "Some of these results are doubtful; see the notes after them.", "structure": {"cell": {"a": 2.972, "c": 17.095}, "sites": [["Cu", "3a", 0, 0, 0], ["Cr", "3b", 0, 0, 0.5], ["O", "6c", 0, 0, 0.1074]], "relaxed_in": "r²SCAN+U (U = 1 eV on Cr)", "starting_structure": "a measured one from the Crystallography Open Database"}, "values": {"mean_linear_thermal_expansion_at_300_K_by_a_learned_potential_in_10⁻⁶/K": 5.8, "mean_linear_thermal_expansion_from_300_to_1000_K_by_a_learned_potential_in_10⁻⁶/K": 7.7, "mean_Grüneisen_parameter_at_300_K_by_a_learned_potential": 0.88, "thermal_pressure_coefficient_at_300_K_by_a_learned_potential_in_MPa/K": 2.38, "Reuss_bulk_modulus_at_300_K_by_a_learned_potential_in_GPa": "134.8 (and 139.5 at 0 K without vibrations)", "heat_capacity_at_constant_pressure_at_300_K_by_a_learned_potential_in_J/(K·mol_of_atoms)": 19.0, "thermal_expansion_along_a_at_300_K_by_a_learned_potential_in_10⁻⁶/K": 10.2, "thermal_expansion_along_b_at_300_K_by_a_learned_potential_in_10⁻⁶/K": 10.2, "thermal_expansion_along_c_at_300_K_by_a_learned_potential_in_10⁻⁶/K": -2.9}, "notes_on_the_results": {"notes": ["Thermal expansion, quasi-harmonic to first order, in the learned potential PET-OMat, which learned PBE. The potential itself relaxed the crystal, to 11.48 Å³ per atom, and every value here is for that structure, which DFT didn't relax. The phonons are on a dense mesh, with the crystal pulled and pushed a little. The axes are those of its cell in R-3m, with a = 3.04 and c = 17.16 Å. The values along them are very unsure: the length of our pulls alone can part two equivalent directions by 10 × 10⁻⁶/K, as it did when hcp Zr was treated as orthorhombic. It leaves out electrons, spins, defects, melting and other changes of phase, and any anharmonicity beyond the modes' shift with strain. PET-OMat learned the oxides and fluorides of Cr with a Hubbard U. PET-OMat takes no spins as input, and learned mostly from parallel ones.", "At 300 K the mean linear coefficient is 5.8 × 10⁻⁶/K: 10.2 across c and −2.9 along c. The mean coefficient is 0.9 at 100 K, 3.9 at 200 K, 6.9 at 400 K, 7.5 at 500 K, 8.0 at 700 K, 8.3 at 1000 K and 8.5 at 1300 K, and averages 7.7 from 300 to 1000 K. The modes and the stiffness are kept as at 0 K, so a real crystal's coefficient usually rises further when hot.", "At 300 K the coefficient is the mean Grüneisen parameter, 0.88, times the heat capacity, 2.71 J/(K cm³), over three times the bulk modulus, 135.7 GPa by Reuss's bound, all at the volume that zero-point motion gives at 0 K. The first two multiply to the thermal pressure coefficient, by which the pressure rises at fixed volume: 2.38 MPa/K.", "The lower half of the modes, at 194 cm⁻¹ on average and with 47% of their kinetic energy on Cu, have a Grüneisen parameter of 0.51, and add 2.1 × 10⁻⁶/K to the mean coefficient. For the upper half (531 cm⁻¹, 86% on O) those are 1.44 and 3.8.", "If the cell were held, the thermal pressure would grow by 2.54 across c and 0.92 along c, in MPa/K. The compliances that turn that into strain, at the volume of 0 K, are S₁₁ + S₁₂ = 4.43, S₁₃ = −1.12 and S₃₃ = 2.98 per TPa.", "Zero-point motion changes the static crystal's volume by +0.86%, and warming to 300 K by a further +0.23%. That takes the bulk modulus from the static crystal's 139.5 GPa to 134.8. The heat capacity at 300 K is 18.9 J/(K·mol of atoms) at constant volume, and 19.0 at constant pressure."], "on_the_method": {"caveats": ["The phonons are on a dense mesh, with the crystal pulled and pushed a little. The axes are those of its cell in R-3m, with a = 3.04 and c = 17.16 Å. The values along them are very unsure: the length of our pulls alone can part two equivalent directions by 10 × 10⁻⁶/K, as it did when hcp Zr was treated as orthorhombic. It leaves out electrons, spins, defects, melting and other changes of phase, and any anharmonicity beyond the modes' shift with strain."]}}, "run_times": {"this_calculation": ["The learned potential PET-OMat, relaxation (4 atoms): 9 s on 4 vCPUs (Intel Xeon).", "The learned potential PET-OMat, relaxation, and quasi-harmonic phonons in supercells (4-atom unit cell): 38 s on 4 vCPUs (Intel Xeon).", "Together these used 3.1 vCPU-minutes."]}}